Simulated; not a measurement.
{"formula": "C8H10O4", "space_group": "P-1", "property": "spin–orbit splittings at the band edges", "method": {"name": "r²SCAN with spin–orbit coupling", "program": "dft", "known_error": "In our tests on 11 semiconductors with no atom heavier than tellurium, r²SCAN's split-off energies were typically 5% under the measured ones (in Carrier and Wei, arXiv:cond-mat/0403409), while its gaps are usually too narrow, and its spin splittings have had only one test against measurement (Sakano et al., arXiv:1205.3005)."}, "notes": ["The bands, and so the gap, were made self-consistent with spin–orbit coupling, with no atom moved.", "The crystal has an inversion, which with time reversal keeps every level twofold, so no band's spins are split.", "Coordinates of k are in the reciprocal axes of the conventional cell.", "The remaining notes are on the crystal's structure and ground state.", "In a crystal of molecules, the gap in r²SCAN+rVV10 was typically 35 to 45% narrower than by G₀W₀ in our tests."], "structure": {"cell": {"a": 6.175, "b": 6.718, "c": 10.671, "alpha": 74.08, "beta": 72.75, "gamma": 64.38}, "sites": [["C", "2i", 0.0226, 0.2632, 0.1468], ["C", "2i", 0.0349, 0.0747, 0.2638], ["C", "2i", 0.1031, 0.852, 0.2203], ["C", "2i", 0.1269, 0.2582, 0.4055], ["C", "2i", 0.2143, 0.053, 0.3442], ["C", "2i", 0.3733, 0.7421, 0.1701], ["C", "2i", 0.4612, 0.1974, 0.8111], ["C", "2i", 0.4796, 0.9812, 0.2662], ["H", "2i", 0.0041, 0.8817, 0.1433], ["H", "2i", 0.0391, 0.7395, 0.3039], ["H", "2i", 0.1177, 0.5874, 1.0078], ["H", "2i", 0.1521, 0.875, 0.6758], ["H", "2i", 0.2071, 0.9184, 0.4297], ["H", "2i", 0.2209, 0.4274, 0.4798], ["H", "2i", 0.2684, 0.283, 0.8518], ["H", "2i", 0.398, 0.0825, 0.6637], ["H", "2i", 0.4331, 0.6055, 0.1163], ["H", "2i", 0.5149, 0.125, 0.1996], ["O", "2i", 0.0935, 0.6266, 0.564], ["O", "2i", 0.1136, 0.7189, 0.9326], ["O", "2i", 0.1262, 0.3921, 0.13], ["O", "2i", 0.2999, 0.2962, 0.4306]], "relaxed_in": "r²SCAN+rVV10", "starting_structure": "a measured one from the Crystallography Open Database"}, "values": {"r²SCAN_gap_without_the_coupling_eV": 4.39, "r²SCAN_gap_with_the_coupling_eV": 4.39, "valence_top_at": "near k = (0.48, 0.5, 0.02)", "conduction_bottom_at": "zone-boundary point k = (0.5, 0, 0.5)", "valence_spin_splitting_meV": 0, "valence_spin_splitting_coefficient_α_eV_Å": 0, "conduction_spin_splitting_meV": 0, "conduction_spin_splitting_coefficient_α_eV_Å": 0}, "ground_state": {"method": "r²SCAN+rVV10", "program": "dft", "energy_above_hull_meV_per_atom": 158, "magnetic_order": "none"}, "notes_on_the_results": {"notes": ["Without the coupling, neither edge is a threefold level that lies clear of the other bands, so no split-off energy is given.", "The remaining notes are on the crystal's structure and ground state.", "Its volume ends 7% smaller than in the measured structure from which it began. The calculation leaves out thermal and zero-point expansion."]}, "run_times": {"this_property": ["r²SCAN single point, 2 runs (44 atoms): 9 s (32 k-points) and 18 s (108 k-points) on 16 vCPUs (Intel Xeon).", "r²SCAN single point with band energies, 3 runs (44 atoms, 32 k-points): from 13 s (bands at 30 k-points) to 22 s (bands at 110 k-points) on 16 vCPUs (Intel Xeon), summing to 54 s.", "r²SCAN+SOC single point with band energies (44 atoms, 32 k-points, with a search for the band edges over many further k-points): 22 s on 16 vCPUs (Intel Xeon).", "Together these used 27 vCPU-minutes."]}}